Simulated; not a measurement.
{"material": "amorphous Si₂Y₂O₇ on 4H-SiC", "family": "amorphous insulators on GaN and silicon carbide", "design": {"channel": "4H-SiC", "host": "Y", "guest": "Si", "share": 0.5, "nitrogen": 0}, "what": "one cell of amorphous Si₂Y₂O₇", "formula": "Y20O70Si20", "method": "Quenched from the melt with the learned potential PET-MAD, which also gave the vibrations, and relaxed with its cell in r²SCAN (our DFT code). The gap with vibrations is from one snapshot, so its difference from the gap at rest is noisy. A gap is at Γ. It passes over one filled level for every 20 anions, and up to as many empty ones that are spread over fewer than ten atoms. The optical permittivity is from r²SCAN in VASP.", "check_against_measurements": {"summary": "Barriers for holes were compared with 18 photoemission values from three groups, mostly of simple oxides on GaN. A change of insulator within one group's values was 0.63 eV off, against 1.03 eV for predicting no change, but among the metal oxides alone it was hardly better than predicting no change. Barriers for electrons failed the same check (1.6 eV off, no better than no change), and oxynitrides, the interface's own dipole and the other properties are unchecked.", "properties": {"barrier for holes": {"bar": "missed, with an error in a change of 0.63 eV, where 0.5 was allowed and predicting no change gives 1.03", "least_change_taken_as_resolved": "0.65 eV"}}, "failed": {"barrier for electrons": "an error in a change of 1.63 eV, against a bar of 0.50 and 1.60 for predicting no change"}}, "known_limit": "Against 12 measured cases on GaN and SiC, ten of this method's conduction edges were within about 0.8 eV, as often high as low. MgO's was about 3 eV too low, and that of an oxide of Al and Ti 1.5 eV too high. So a change in the barrier for electrons between insulators was no better than predicting none.", "caveats": ["By our own rule, a cell is partly crystallised if its cations' strongest Bragg peak is over half a perfect crystal's. Glassy ones have 0.15 to 0.4 of it, and some lie between.", "The hybrid's gaps of these glasses can miss those of real films by about 2 eV either way. Silica's is 9.9 eV against a measured 8.9 (Afanas'ev and Stesmans, 2000), and MgO's barriers on GaN are 2.3 eV for holes and 0.1 for electrons, against a measured 1.2 and 2.8 (Supardan and colleagues, 2019)."], "quench_ps": 13.8, "partly_crystallised": false, "density_g_cm3": 3.729, "optical_permittivity_zz": 2.924, "gap_ev": {"r2scan": 5.014, "hse06": 6.082, "dielectric_dependent_pbe0": 7.728, "dielectric_dependent_pbe0_with_vibrations": 7.37}, "cations": {"Si": {"anions_around": 4.0, "median_bond_angstrom": 1.632}, "Y": {"anions_around": 6.75, "median_bond_angstrom": 2.32}}, "largest_force_left_ev_angstrom": 0.054, "structure_from_learned_potential": {"lattice_angstrom": [[11.538, 0.0, 0.0], [0.0, 11.538, 0.0], [0.0, 0.0, 11.538]], "sites_fractional": [["Si", 0.4166, 0.1232, 0.2357], ["O", 0.3604, 0.955, 0.9621], ["O", 0.175, 0.3738, 0.7836], ["Si", 0.0358, 0.0387, 0.1497], ["O", 0.17, 0.2406, 0.5882], ["O", 0.7506, 0.1433, 0.3793], ["O", 0.6649, 0.1372, 0.7762], ["Y", 0.2353, 0.4901, 0.9127], ["O", 0.4505, 0.9755, 0.5179], ["O", 0.374, 0.9972, 0.2703], ["O", 0.3931, 0.4057, 0.8369], ["O", 0.8886, 0.9991, 0.7214], ["O", 0.7161, 0.2906, 0.2031], ["O", 0.2475, 0.0223, 0.6146], ["Y", 0.6102, 0.0106, 0.444], ["Si", 0.9908, 0.4222, 0.3825], ["Y", 0.6823, 0.8282, 0.1631], ["O", 0.0303, 0.5769, 0.7216], ["Si", 0.4209, 0.5726, 0.4905], ["Y", 0.0387, 0.3914, 0.6617], ["O", 0.9134, 0.2351, 0.678], ["Si", 0.9449, 0.1231, 0.7575], ["Si", 0.9163, 0.4937, 0.9495], ["O", 0.2118, 0.6736, 0.8289], ["Y", 0.6799, 0.6989, 0.416], ["O", 0.0352, 0.2594, 0.0176], ["O", 0.4145, 0.1405, 0.0954], ["O", 0.2892, 0.8267, 0.4842], ["O", 0.6676, 0.1004, 0.9964], ["Y", 0.8296, 0.6126, 0.7479], ["Y", 0.9448, 0.1529, 0.3753], ["O", 0.8863, 0.3382, 0.4434], ["O", 0.4672, 0.2557, 0.6047], ["O", 0.9277, 0.1291, 0.1834], ["Si", 0.4556, 0.7304, 0.6911], ["Si", 0.4757, 0.5979, 0.1194], ["O", 0.5734, 0.2943, 0.3887], ["Y", 0.9669, 0.7826, 0.9994], ["O", 0.2239, 0.3424, 0.091], ["O", 0.0843, 0.1009, 0.7432], ["O", 0.1547, 0.1167, 0.141], ["Y", 0.0422, 0.4109, 0.1426], ["Si", 0.3379, 0.9204, 0.5763], ["O", 0.1782, 0.7326, 0.0544], ["O", 0.8022, 0.7289, 0.5871], ["Si", 0.1347, 0.1078, 0.6086], ["Si", 0.3703, 0.0909, 0.9737], ["Y", 0.7631, 0.9793, 0.8689], ["Y", 0.7369, 0.4889, 0.2036], ["O", 0.8324, 0.8638, 0.289], ["Si", 0.1521, 0.6883, 0.1836], ["O", 0.3776, 0.849, 0.6951], ["O", 0.7233, 0.9292, 0.5672], ["Y", 0.5414, 0.5032, 0.8871], ["Y", 0.3394, 0.7706, 0.9484], ["Si", 0.5448, 0.3314, 0.522], ["O", 0.6386, 0.3115, 0.9154], ["Y", 0.4014, 0.8238, 0.3208], ["O", 0.388, 0.6322, 0.6157], ["O", 0.0576, 0.4965, 0.4781], ["O", 0.7267, 0.5046, 0.4121], ["O", 0.0506, 0.5168, 0.9844], ["O", 0.9253, 0.4875, 0.2773], ["O", 0.5025, 0.4637, 0.5187], ["O", 0.5624, 0.116, 0.2656], ["O", 0.8589, 0.4188, 0.0587], ["O", 0.0665, 0.3177, 0.3217], ["O", 0.0073, 0.7947, 0.4247], ["O", 0.0344, 0.0538, 0.5213], ["O", 0.7938, 0.8613, 0.0161], ["O", 0.8987, 0.4197, 0.8333], ["O", 0.2992, 0.5329, 0.4342], ["Y", 0.1644, 0.6779, 0.4633], ["O", 0.1593, 0.5489, 0.2069], ["O", 0.4375, 0.5152, 0.224], ["Y", 0.8297, 0.221, 0.0457], ["Y", 0.3253, 0.2655, 0.7399], ["O", 0.117, 0.7642, 0.6292], ["O", 0.4791, 0.7406, 0.1392], ["O", 0.0373, 0.9664, 0.2748], ["O", 0.0174, 0.9582, 0.0411], ["O", 0.7266, 0.8133, 0.7802], ["O", 0.4914, 0.6653, 0.4134], ["O", 0.9939, 0.7794, 0.8079], ["O", 0.8499, 0.4684, 0.6149], ["O", 0.5977, 0.8615, 0.3361], ["O", 0.5986, 0.5459, 0.0685], ["O", 0.5772, 0.7558, 0.617], ["Si", 0.6014, 0.176, 0.8952], ["Si", 0.6551, 0.2171, 0.3036], ["O", 0.3612, 0.2359, 0.2936], ["O", 0.8563, 0.6196, 0.9424], ["O", 0.6838, 0.3333, 0.5661], ["O", 0.6782, 0.5052, 0.7661], ["Si", 0.1672, 0.2195, 0.0426], ["O", 0.251, 0.1667, 0.9386], ["Si", 0.7026, 0.8162, 0.645], ["Si", 0.0961, 0.6967, 0.752], ["Y", 0.2989, 0.4084, 0.2759], ["Si", 0.7819, 0.4191, 0.5057], ["O", 0.8831, 0.1422, 0.883], ["O", 0.4757, 0.6906, 0.8223], ["O", 0.7142, 0.6665, 0.2388], ["O", 0.4607, 0.1506, 0.878], ["Si", 0.9683, 0.8405, 0.2981], ["O", 0.227, 0.7431, 0.2867], ["O", 0.3843, 0.5841, 0.0092], ["Y", 0.7509, 0.3247, 0.7515], ["Y", 0.9617, 0.8741, 0.5988], ["O", 0.0144, 0.7419, 0.2008]]}, "structure_after_r2scan": {"lattice_angstrom": [[11.411, 0.194, 0.014], [0.194, 11.368, -0.01], [0.014, -0.01, 11.88]], "sites_fractional": [["Si", 0.4376, 0.1192, 0.2297], ["O", 0.3597, 0.9528, 0.93], ["O", 0.1724, 0.3809, 0.7899], ["Si", 0.0378, 0.0408, 0.1468], ["O", 0.1712, 0.2379, 0.602], ["O", 0.7695, 0.1279, 0.3737], ["O", 0.6642, 0.1436, 0.7826], ["Y", 0.23, 0.4918, 0.9219], ["O", 0.4557, 0.9609, 0.5431], ["O", 0.4029, 0.0121, 0.3091], ["O", 0.391, 0.4052, 0.8537], ["O", 0.8794, 0.003, 0.7167], ["O", 0.7167, 0.2998, 0.2226], ["O", 0.2448, 0.0105, 0.6164], ["Y", 0.589, 0.0169, 0.4413], ["Si", 0.9927, 0.424, 0.3862], ["Y", 0.6833, 0.8406, 0.1667], ["O", 0.0159, 0.5773, 0.7264], ["Si", 0.4252, 0.5644, 0.4768], ["Y", 0.0366, 0.392, 0.6663], ["O", 0.9137, 0.2385, 0.688], ["Si", 0.943, 0.1204, 0.7603], ["Si", 0.9059, 0.4972, 0.9544], ["O", 0.202, 0.6685, 0.8221], ["Y", 0.6857, 0.7088, 0.4186], ["O", 0.0347, 0.2661, 0.0195], ["O", 0.4147, 0.0932, 0.0972], ["O", 0.2899, 0.8198, 0.4814], ["O", 0.6731, 0.1036, 0.9974], ["Y", 0.8177, 0.6157, 0.7518], ["Y", 0.9567, 0.1519, 0.3698], ["O", 0.89, 0.3402, 0.4478], ["O", 0.4651, 0.2709, 0.6176], ["O", 0.931, 0.1377, 0.1794], ["Si", 0.4592, 0.7074, 0.6858], ["Si", 0.4773, 0.6122, 0.1181], ["O", 0.5743, 0.2295, 0.4126], ["Y", 0.9664, 0.7777, 0.9985], ["O", 0.2237, 0.3448, 0.0924], ["O", 0.0827, 0.0897, 0.7433], ["O", 0.1584, 0.1157, 0.138], ["Y", 0.0398, 0.4181, 0.1474], ["Si", 0.3361, 0.9051, 0.5801], ["O", 0.1799, 0.7336, 0.0497], ["O", 0.805, 0.7327, 0.5923], ["Si", 0.134, 0.1034, 0.6135], ["Si", 0.372, 0.0841, 0.9697], ["Y", 0.7651, 0.9768, 0.8713], ["Y", 0.7341, 0.4964, 0.2114], ["O", 0.8342, 0.8825, 0.2738], ["Si", 0.1563, 0.6948, 0.1779], ["O", 0.3643, 0.8194, 0.6904], ["O", 0.7125, 0.9279, 0.5571], ["Y", 0.5417, 0.5021, 0.8979], ["Y", 0.3291, 0.7702, 0.9224], ["Si", 0.5428, 0.318, 0.5188], ["O", 0.6432, 0.3171, 0.9223], ["Y", 0.4039, 0.8202, 0.3202], ["O", 0.4113, 0.5987, 0.6108], ["O", 0.0559, 0.4997, 0.4804], ["O", 0.727, 0.5108, 0.4183], ["O", 0.0404, 0.525, 0.9904], ["O", 0.9259, 0.4918, 0.2839], ["O", 0.4916, 0.4366, 0.4608], ["O", 0.5869, 0.108, 0.2407], ["O", 0.8539, 0.4267, 0.066], ["O", 0.0728, 0.3202, 0.3235], ["O", 0.9979, 0.8032, 0.4169], ["O", 0.0346, 0.0579, 0.5233], ["O", 0.7919, 0.8612, 0.0154], ["O", 0.8881, 0.4182, 0.8441], ["O", 0.2965, 0.5446, 0.4253], ["Y", 0.1562, 0.6824, 0.4557], ["O", 0.163, 0.5532, 0.2008], ["O", 0.4363, 0.5302, 0.2193], ["Y", 0.8324, 0.2262, 0.0408], ["Y", 0.3255, 0.2704, 0.7502], ["O", 0.1031, 0.7579, 0.6246], ["O", 0.4842, 0.7532, 0.1465], ["O", 0.0442, 0.9714, 0.2714], ["O", 0.0175, 0.9556, 0.045], ["O", 0.7143, 0.8222, 0.7745], ["O", 0.4971, 0.6643, 0.4139], ["O", 0.9887, 0.7858, 0.8113], ["O", 0.8439, 0.4667, 0.6208], ["O", 0.5971, 0.8623, 0.3392], ["O", 0.6026, 0.5546, 0.0723], ["O", 0.5787, 0.7451, 0.6175], ["Si", 0.605, 0.1816, 0.9013], ["Si", 0.6692, 0.2023, 0.3053], ["O", 0.3888, 0.2468, 0.2638], ["O", 0.8435, 0.6252, 0.9396], ["O", 0.6796, 0.3385, 0.5622], ["O", 0.6672, 0.5068, 0.7662], ["Si", 0.1678, 0.2221, 0.0452], ["O", 0.253, 0.1687, 0.9438], ["Si", 0.6958, 0.8205, 0.6421], ["Si", 0.0839, 0.6969, 0.7485], ["Y", 0.307, 0.4163, 0.2705], ["Si", 0.7818, 0.4222, 0.5091], ["O", 0.8896, 0.135, 0.8866], ["O", 0.474, 0.6766, 0.8163], ["O", 0.7229, 0.6768, 0.2453], ["O", 0.4636, 0.1579, 0.8902], ["Si", 0.9683, 0.8488, 0.2905], ["O", 0.2268, 0.7519, 0.2796], ["O", 0.3874, 0.5983, 0.0094], ["Y", 0.7447, 0.3282, 0.7495], ["Y", 0.9499, 0.8804, 0.591], ["O", 0.0156, 0.7466, 0.1973]]}, "run_times": ["r²SCAN and HSE06 on the channel's crystal in our DFT code (8 atoms): 8 s on 16 vCPUs (Intel Xeon).", "melt, quench and vibrations of the glass with PET-MAD, 6 runs (110 atoms): 1,613 to 2,934 s each on 4 vCPUs (AMD EPYC).", "r²SCAN relaxation of the glass in our DFT code, 6 runs (110 atoms): 93 to 789 s each on 16 vCPUs (AMD EPYC, Intel Xeon).", "levels of the glass in our DFT code, once with HSE06 and twice with dielectric-dependent PBE0, 6 runs (110 atoms): 239 to 396 s each on 16 vCPUs (AMD EPYC, Intel Xeon).", "melt and quench of the insulator on the channel with PET-MAD, 10 runs (279 atoms): 650 to 1,751 s each on 16 vCPUs (AMD EPYC, Intel Xeon).", "r²SCAN relaxation of the stack in our DFT code, 10 runs (375 atoms): 175 to 555 s each on 16 vCPUs (AMD EPYC, Intel Xeon)."]}